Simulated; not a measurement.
{"formula": "La2EuRhPt2Pb3", "space_group": "Amm2", "property": "Bader charges", "method": {"name": "r²SCAN, with Bader's analysis of the density", "program": "our DFT code", "known_error": "In our tests on over 100 crystals, our DFT code's and VASP's mean charges of an element differed by 0.01 e in the median, and by about 0.3 e at most, in perchlorates, where our DFT code's match a calculation with all the electrons."}, "notes": ["A Bader charge is not an oxidation state: in a salt it's usually smaller, and in an alloy it also counts how the atoms share the space.", "Our own script averages the atoms' charges, and gives any maximum of the density on a bond between two like atoms of a non-metal or metalloid to those atoms.", "Electrons between the atoms, as in an electride, count as an atom's unless the density has a maximum there.", "The values leave out spin–orbit coupling.", "The remaining notes are on the crystal's structure and ground state.", "r²SCAN puts Eu's filled 4f levels too high, which narrows the gap of a compound of divalent Eu or closes it, and its volume can be 5% too small.", "r²SCAN can choose the wrong magnetic order in a metal."], "caution": "The crystal's structure or ground state is in some doubt; see the notes after the results.", "values": {"mean_charges_e": {"La": 1.52, "Eu": 1.33, "Rh": -0.84, "Pt": -1.46, "Pb": -0.2}, "mean_basin_volumes_Å3": {"La": 21.6, "Eu": 19.7, "Rh": 21.4, "Pt": 28.2, "Pb": 26.4}}, "structure": {"cell": {"a": 4.061, "b": 13.72, "c": 7.898}, "sites": [["La", "4d", 0, 0.2064, 0], ["Eu", "2a", 0, 0, 0.3828], ["Rh", "2a", 0, 0, 0.8011], ["Pt", "4e", 0.5, 0.1715, 0.2899], ["Pb", "2b", 0.5, 0, 0.0517], ["Pb", "4e", 0.5, 0.1227, 0.6651]], "relaxed_in": "r²SCAN", "starting_structure": "a calculated one from the Open Quantum Materials Database"}, "ground_state": {"method": "r²SCAN", "program": "our DFT code", "energy_above_hull_meV_per_atom": 0, "magnetic_order": "antiferromagnetic", "kind_of_order_is_decided_in_this_method": false}, "notes_on_the_results": {"notes": ["The remaining notes are on the crystal's structure and ground state.", "The magnetic order is undecided, since the lowest states are too close to rank with confidence."]}, "run_times": {"this_property": ["Our DFT code, r²SCAN single point with Bader charges (18 atoms, 240 k-points, spin-polarised): 7.4 min on 16 vCPUs (Intel Xeon)."]}}